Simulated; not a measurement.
{"formula": "V4O3F9", "space_group": "C2", "property": "piezoelectric response", "method": {"name": "r²SCAN+U (U = 1 eV on V), from the Berry phases and stresses of strained cells, the Born charges and the vibrations at Γ, at 0 K", "program": "dft", "known_error": "In our tests of r²SCAN on three crystals like wurtzite, d₃₃ was 2 to 20% from the measured one, and a soft crystal's coefficients, or those whose electrons' and atoms' parts largely cancel, can be much further off; none of those tests was on a magnet."}, "notes": ["The remaining notes are on the crystal's structure and ground state.", "In our tests on five chlorides and bromides, the gap in r²SCAN with a U was up to 1.5 eV too narrow. We have tested no fluoride, whose gap may be several eV too narrow.", "r²SCAN+U can choose the wrong magnetic order, or give one to a crystal that really has none.", "A U can give moments to a compound with one d electron that really has none, as it does the metal SrVO₃, and VO₂, whose ions really pair."], "caution": "Some of these results are doubtful; see the notes after them.", "structure": {"cell": {"a": 9.252, "b": 5.111, "c": 8.854, "beta": 108.22}, "sites": [["V", "4c", 0.1126, 0, 0.879], ["V", "4c", 0.1191, 0.4568, 0.3708], ["O", "2a", 0, 0.0741, 0], ["O", "4c", 0.0108, 0.2037, 0.2959], ["F", "2b", 0, 0.5856, 0.5], ["F", "4c", 0.0035, 0.6882, 0.201], ["F", "4c", 0.2388, 0.8999, 0.7473], ["F", "4c", 0.2434, 0.7855, 0.4485], ["F", "4c", 0.2465, 0.2929, 0.9499]], "relaxed_in": "r²SCAN+U (U = 1 eV on V)", "starting_structure": "a calculated one from the Materials Project"}, "values": {"largest_longitudinal_e_C_per_m2": null, "largest_longitudinal_d_pC_per_N": null, "largest_shear_d_pC_per_N": null, "size_of_hydrostatic_d_pC_per_N": null, "largest_longitudinal_g_mV_m_per_N": null, "largest_thickness_coupling_k2_percent": null, "largest_shear_thickness_coupling_k2_percent": null, "largest_clamped_film_e31f_C_per_m2": null, "largest_harvesting_figure_GPa": null, "e_C_per_m2": null, "d_pC_per_N": null}, "ground_state": {"method": "r²SCAN+U", "program": "dft", "energy_above_hull_meV_per_atom": 5, "magnetic_order": "antiferromagnetic"}, "notes_on_the_results": {"notes": ["For one entry of the Born tensor of the site O1, r²SCAN+U gives 0.83 e and HSE06 gives 3.33 e. So large a difference is rare in our runs, and either calculation's Born charges may be far off, as may any figure that rests on them.", "No reliable coefficients were found. A vibration at Γ is imaginary, at 387i cm⁻¹, so in r²SCAN+U the crystal would distort, unless zero-point motion or heat holds it. The response to a strain is given only at a minimum. That vibration's kinetic energy is 56% O, 31% V and 13% F. Moving the atoms along the vibration at 387i cm⁻¹ would lower the space group to P1."]}, "run_times": {"this_property": ["r²SCAN+U finite-difference Γ-point phonons with their ground state (32 atoms, 72 k-points, spin-polarised): 71 min on 16 vCPUs (Intel Xeon).", "r²SCAN+U single point with Berry-phase polarisation, 49 runs (32 atoms, 256 k-points, spin-polarised): 66 s to 13 min each on 16 vCPUs, summing to 6.3 h.", "HSE06 single point (32 atoms, 25 k-points, spin-polarised): 10 min on 16 vCPUs (AMD EPYC).", "HSE06 DFPT permittivity and Born charges with their ground state (32 atoms, 25 k-points, further k-points of its own for the field's response, spin-polarised): 27 min on 32 vCPUs (Intel Xeon).", "Together these used 136 vCPU-hours."]}}